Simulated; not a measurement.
{"formula": "SmPdSn", "space_group": "Pnma", "property": "electric field gradients and quadrupole couplings", "method": {"name": "r²SCAN", "program": "our DFT code", "known_error": "In our tests on 74 crystals, 83 quadrupole couplings of various elements lay typically 10% from the measured ones, and within 25% four times in five, though small ones can be far off."}, "notes": ["The gradients are for atoms at rest. Vzz is the tensor's principal value of largest size. A coupling is the size of eQVzz/h, for the isotope's tabulated quadrupole moment Q (Stone, IAEA, INDC(NDS)-0833, 2021).", "Spin–orbit coupling is left out, which can move the gradients at and beside Sn. In our tests it moved some heavy elements' by next to nothing, and Bi's in Bi₂Se₃ by over half.", "The gradient at Pd is what is left of large parts that cancel. In our repeats of gradients over 0.3 × 10²¹ V/m² that passed our other checks, our DFT code's and VASP's sizes differed by over a quarter at 3 of 36 sites of Pd and 12 of 55 of Pt.", "In our tests on five metals of lanthanides with 4f in the core, each relaxed in both codes, our DFT code's and VASP's gradients at atoms other than the lanthanide and Pt differed by up to a quarter, and small ones and their asymmetries by more.", "Any hyperfine field from the 4f moments of Sm is left out.", "The remaining notes are on the crystal's structure and ground state.", "Sm is calculated as trivalent, with its 4f electrons held in the core, so their moment and levels are left out. Its PAW file is pslibrary's, regenerated with an added f projector that was set by agreement with VASP.", "The ground state's values with spin–orbit coupling are our DFT code's without it, plus the changes that VASP finds in r²SCAN, since our DFT code can't add it with our PAW files that hold 4f electrons in the core."], "caution": "Some of these results are doubtful; see the notes after them.", "structure": {"cell": {"a": 7.383, "b": 4.664, "c": 7.968}, "sites": [["Sm", "4c", -0.0108, 0.25, 0.2053], ["Pd", "4c", 0.2005, 0.25, 0.5838], ["Sn", "4c", 0.3077, 0.25, 0.9121]], "relaxed_in": "r²SCAN", "starting_structure": "a measured one from the Crystallography Open Database"}, "values": {"sites": {"Sm": {"Vzz_1e21_V_per_m2": null}, "Pd": {"Vzz_1e21_V_per_m2": 4.56, "asymmetry": 0.44, "Vzz_axis": "towards a neighbouring Sn", "isotope": "105Pd", "quadrupole_coupling_size_MHz": 72.7, "highest_NQR_line_MHz": 21.1}, "Sn": {"Vzz_1e21_V_per_m2": 10.7, "asymmetry": 0.04}}}, "ground_state": {"method": "r²SCAN", "program": "our DFT code", "energy_above_hull_meV_per_atom": 0, "magnetic_order_without_4f_moments": "none"}, "notes_on_the_results": {"notes": ["In 10²¹ V/m², Vzz comes out as +2.36 (asymmetry 0.76) at Sm. That isn't given as a value, since the 4f electrons are frozen as a round shell, which leaves out their own gradient.", "By Löwdin's projections, Pd's d orbitals hold 9.31 electrons, and dxy + dx²−y² − (dxz + dyz)/2 − dz² is −0.02, with z along the axis of Vzz. These counts move charge from anions to cations, so they compare only between sites with like neighbours, and to about 0.03 electron. A positive imbalance makes Vzz more positive, but uneven p orbitals, which aren't counted, often outweigh it.", "At Sn, a coarser mesh of k-points may change the gradient by up to a quarter, or by 0.04 × 10²¹ V/m² where it is small.", "The remaining notes are on the crystal's structure and ground state.", "Learned potentials relaxed some other structures of this formula and put them higher, and DFT didn't calculate them, so one may still be lower."]}, "run_times": {"this_property": ["Our DFT code, r²SCAN single point with electric field gradients, 2 runs (12 atoms): 14 s (320 k-points) and 22 s (672 k-points) on 16 vCPUs (AMD EPYC).", "Our DFT code, r²SCAN single point (12 atoms, 320 k-points): 23 s on 16 vCPUs (AMD EPYC).", "Together these used 16 vCPU-minutes."]}}